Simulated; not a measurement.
{"formula": "La6SeBr8", "space_group": "R-3", "property": "orbital make-up of the electronic states", "method": {"name": "r²SCAN+rVV10, with Löwdin's projections of the states", "program": "our DFT code", "known_error": "In our tests on 61 crystals, our DFT code and VASP agreed within 0.05 eV on a centre and 1 point on a share nine times in ten, but another choice of orbitals often changes a share by 10 to 60% of itself, and typically moves a centre by 0.1 eV, or by 0.3 for an early metal's d and 0.7 for a metal's p."}, "notes": ["Our DFT code projects the states on free atoms' orbitals, made orthogonal by Löwdin's method, and our own script averages over energy, so counts and shares are approximate.", "A shell's centre is the mean energy of the middle 80% of its filled states, over all its element's atoms, and its marks are the means around their 10% and 90% points. Its count includes its share of the bonds, so a formally empty shell has one too.", "Energies are from the Fermi level, and states are counted down to −12 eV, or −17 for La 5d, Se 4p and Br 4p. A shell may have gaps between its marks, so its centre is a mean and needn't be a level. Weight in a distant band can pull a mark far out, and the centre too.", "Densities of states are of both spins, and are converged to about 5%, except beside narrow peaks and in dips. Those at the Fermi level are averaged over about 0.1 eV, so beside a steep edge they take in its tail.", "The rest of the states lies in shells that aren't named, such as most elements' outer s, or in no orbital, as between the atoms. Most metals' empty p shells aren't projected on, so their neighbours' counts and shares take in part of that weight.", "The d shell of La is wide enough to take in part of the neighbours' states, so its weight in the filled states and at the Fermi level can be too high.", "The f shell of La is empty in the free atom, so its count is mixed in from other states, and its weight in the filled states and at the Fermi level depends much on the projection.", "These states are calculated without spin–orbit coupling, which would split Br 4p and Se 4p."], "structure": {"cell": {"a": 7.39, "c": 30.052}, "sites": [["La", "18f", 0, 0.3259, 0.0558], ["Se", "3a", 0, 0, 0], ["Br", "6c", 0, 0, 0.3333], ["Br", "18f", 0.0001, 0.3355, 0.8832]], "relaxed_in": "r²SCAN+rVV10", "starting_structure": "a calculated one from the Alexandria database"}, "values": {"filled_shells": {"La 5d": {"electrons_per_atom": 2.1, "centre_eV": -3.16, "lower_mark_eV": -8.1, "upper_mark_eV": -0.2}, "La 4f": {"electrons_per_atom": 0.2, "centre_eV": -2.12, "lower_mark_eV": -5.9, "upper_mark_eV": -0.1}, "Se 4p": {"electrons_per_atom": 4.2, "centre_eV": -4.7, "lower_mark_eV": -5.5, "upper_mark_eV": -4.3}, "Br 4p": {"electrons_per_atom": 5.2, "centre_eV": -5.5, "lower_mark_eV": -7.1, "upper_mark_eV": -4.6}}, "states_at_the_fermi_level_per_eV_per_atom": 0.54, "mean_states_per_eV_per_atom_in_ranges_from_the_fermi_level": {"−1.5 to 0 eV": 0.35, "−0.3 to 0 eV": 0.5, "0 to 0.3 eV": 0.44, "0 to 1.5 eV": 1.83}, "shares_at_the_fermi_level_percent": {"La 5d": 70, "La 4f": 19, "Br 4p": 4, "Se 4p": 1, "the rest": 7}, "states_at_the_fermi_level_per_eV_per_atom_of_its_element": {"La 5d": 0.94, "La 4f": 0.26, "Se 4p": 0.044, "Br 4p": 0.038}}, "ground_state": {"method": "r²SCAN+rVV10", "program": "our DFT code", "energy_above_hull_meV_per_atom": 53, "magnetic_order": "none"}, "notes_on_the_results": {"notes": ["Within 1.5 eV of the Fermi level the density of states, per eV and atom and averaged over about 0.1 eV, is highest (9.55) at the upper end of that range. Within 1.5 eV of the Fermi level it is lowest (0.18) at the lower end of that range."]}, "run_times": {"this_property": ["Our DFT code, r²SCAN+rVV10 single point with density of states (15 atoms, 6×6×6 k-mesh, 11×11×11 k-mesh for the density of states): 52 s on 16 vCPUs (AMD EPYC)."]}}